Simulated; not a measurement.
{"formula": "Sr2Pt4Ge3Bi", "space_group": "P-4m2", "property": "Bader charges", "method": {"name": "r²SCAN, with Bader's analysis of the density", "program": "our DFT code", "known_error": "In our tests on over 100 crystals, our DFT code's and VASP's mean charges of an element differed by 0.01 e in the median, and by about 0.3 e at most, in perchlorates, where our DFT code's match a calculation with all the electrons."}, "notes": ["Sites are numbered by element in the order of the structure's list, and are given only where an element's atoms differ by 0.05 e or more.", "A Bader charge is not an oxidation state: in a salt it's usually smaller, and in an alloy it also counts how the atoms share the space.", "Our own script averages the atoms' charges, and gives any maximum of the density on a bond between two like atoms of a non-metal or metalloid to those atoms.", "Electrons between the atoms, as in an electride, count as an atom's unless the density has a maximum there.", "The values leave out spin–orbit coupling."], "values": {"mean_charges_e": {"Sr": 1.45, "Pt": -1.02, "Ge": 0.29, "Bi": 0.35}, "charges_of_unlike_sites_e": {"Pt1": -0.89, "Pt2": -0.89, "Pt3": -1.16, "Ge1": 0.1, "Ge2": 0.38}, "mean_basin_volumes_Å3": {"Sr": 18.1, "Pt": 25.1, "Ge": 17.2, "Bi": 23.3}}, "structure": {"cell": {"a": 4.543, "c": 10.243}, "sites": [["Sr", "2g", 0, 0.5, 0.2407], ["Pt", "1a", 0, 0, 0], ["Pt", "1b", 0.5, 0.5, 0], ["Pt", "2g", 0, 0.5, 0.6466], ["Ge", "1c", 0.5, 0.5, 0.5], ["Ge", "2g", 0, 0.5, 0.8867], ["Bi", "1d", 0, 0, 0.5]], "relaxed_in": "r²SCAN", "starting_structure": "a calculated one from the Alexandria database"}, "ground_state": {"method": "r²SCAN", "program": "our DFT code", "energy_above_hull_meV_per_atom": 57, "magnetic_order": "none"}, "run_times": {"this_property": ["Our DFT code, r²SCAN single point with Bader charges (10 atoms, 432 k-points): 38 s on 4 vCPUs (AMD EPYC)."]}}